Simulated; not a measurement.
{"formula": "LiThAsO", "space_group": "P4/nmm", "property": "orbital make-up of the electronic states", "method": {"name": "r²SCAN, with Löwdin's projections of the states", "program": "our DFT code", "known_error": "In our tests on 61 crystals, our DFT code and VASP agreed within 0.05 eV on a centre and 1 point on a share nine times in ten, but another choice of orbitals often changes a share by 10 to 60% of itself, and typically moves a centre by 0.1 eV, or by 0.3 for an early metal's d and 0.7 for a metal's p."}, "notes": ["Our DFT code projects the states on free atoms' orbitals, made orthogonal by Löwdin's method, and our own script averages over energy, so counts and shares are approximate.", "A shell's centre is the mean energy of the middle 80% of its filled states, over all its element's atoms, and its marks are the means around their 10% and 90% points. Its count includes its share of the bonds, so a formally empty shell has one too.", "What a shell has below the lowest energy that is counted, as in the 2s bands of N, O and F, is left out, so its count can be short.", "Energies are from the valence-band top, and states are counted down to −12 eV, or −17 for As 4s. A shell may have gaps between its marks, so its centre is a mean and needn't be a level. Weight in a distant band can pull a mark far out, and the centre too.", "The shares of the highest filled and the lowest empty state are means over any states that are degenerate with them. Those within 0.3 eV can differ, since a flatter band nearby can outweigh that state.", "In reality the 5f states of Th are much changed by spin–orbit coupling and by correlation, which are left out, so their figures are only a rough guide.", "The rest of the states lies in shells that aren't named, such as most elements' outer s, or in no orbital, as between the atoms. Most metals' empty p shells aren't projected on, so their neighbours' counts and shares take in part of that weight.", "The d shell of Th is wide enough to take in part of the neighbours' states, so its weight in the filled states can be too high.", "The f shell of Th is empty in the free atom, so its count is mixed in from other states, and its weight in the filled states depends much on the projection.", "r²SCAN puts the empty f levels of Th too low, so their share of the lowest empty states can be too high.", "These states are calculated without spin–orbit coupling, which would split Th 5f and Th 6d.", "The remaining notes are on the crystal's structure and ground state.", "With spin–orbit coupling a gap in r²SCAN is usually too narrow, so it needn't be nearer the real one than the gap without."], "structure": {"origin_choice": 2, "cell": {"a": 3.972, "c": 8.957}, "sites": [["Li", "2a", 0.75, 0.25, 0], ["Th", "2c", 0.25, 0.25, 0.3498], ["As", "2c", 0.25, 0.25, 0.8137], ["O", "2b", 0.75, 0.25, 0.5]], "relaxed_in": "r²SCAN", "starting_structure": "a calculated one from the Open Quantum Materials Database"}, "values": {"filled_shells": {"Th 6d": {"electrons_per_atom": 1.8, "centre_eV": -4.26, "lower_mark_eV": -8.2, "upper_mark_eV": -1.2}, "Th 5f": {"electrons_per_atom": 0.6, "centre_eV": -3.12, "lower_mark_eV": -5.8, "upper_mark_eV": -0.9}, "As 4s": {"electrons_per_atom": 1.6, "centre_eV": -9.97, "lower_mark_eV": -10.3, "upper_mark_eV": -8.9}, "As 4p": {"electrons_per_atom": 4.2, "centre_eV": -1.8, "lower_mark_eV": -3.0, "upper_mark_eV": -0.9}, "O 2p": {"electrons_per_atom": 4.6, "centre_eV": -5.17, "lower_mark_eV": -6.0, "upper_mark_eV": -3.7}}, "shares_within_0.3_eV_of_the_valence_band_top_percent": {"As 4p": 72, "Th 6d": 10, "Th 5f": 10, "O 2p": 5, "the rest": 3}, "shares_within_0.3_eV_of_the_conduction_band_bottom_percent": {"Th 6d": 51, "Th 5f": 37, "As 4p": 3, "the rest": 9}, "shares_of_the_highest_filled_state_percent": {"As 4p": 75, "Th 6d": 9, "Th 5f": 7, "O 2p": 7, "the rest": 2}, "shares_of_the_lowest_empty_state_percent": {"Th 6d": 56, "Th 5f": 34, "the rest": 10}}, "ground_state": {"method": "r²SCAN", "program": "our DFT code", "energy_above_hull_meV_per_atom": 0, "magnetic_order": "none"}, "notes_on_the_results": {"notes": ["The remaining notes are on the crystal's structure and ground state.", "At its size, the gap in r²SCAN is typically 20 to 40% too narrow, by our tests, and can be under half the real one."]}, "run_times": {"this_property": ["Our DFT code, r²SCAN single point with density of states (8 atoms, 256 k-points, 1,372-point k-mesh for the density of states): 9 s on 16 vCPUs (Intel Xeon)."]}}